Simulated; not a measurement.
{"formula": "MnNiPdAl", "space_group": "F-43m", "property": "optical response and colour of a metal", "method": {"name": "r²SCAN", "program": "dft", "known_error": "In our tests on 21 metals, its reflectance near 633 nm missed the measured one by 4 percentage points in the median, but by 19 to 28 in copper, TiN and AuAl₂, and in an earlier test by 38 in VN."}, "notes": ["The spectrum is that of independent particles, without local fields or spin–orbit coupling. The free electrons' damping isn't calculated, but taken as 0.1 eV. The transitions between bands are smeared by 0.1 eV, and their lifetimes, which would smooth peaks and dips, are left out.", "A reflectance is a flat surface's at normal incidence, and the colour is that of its mirror reflection in daylight. They and ε are means over polarisations. The film is free-standing and has that mean ε, and the sunlight is AM1.5G. The sphere is far smaller than the wavelength, and a value for a range is a mean over photon energy.", "These are the figures of the magnetic order that is given, and can change much with that order. The plasma energy and colour can be far off if the moments are false.", "The lowest plasmon is taken as the first energy at which ε₁ rises through zero with an ε₂ under 2, or under 5 if that zero is sharp. The strongest peak of energy loss can lie far higher. Over 8 eV ε₁ often grazes zero, so the plasmon can be many eV wide, and another zero could have counted. Its energy hasn't been tested against measurement.", "The remaining notes are on the crystal's structure and ground state.", "r²SCAN can give a metal moments that are too large, or that the real one lacks, and can choose the wrong order."], "values": {"unscreened_plasma_energy_of_free_electrons_eV": 6.98, "lowest_plasmon_eV": 15.38, "interband_onset_eV": null, "reflectance_percent": {"450 nm": 45, "550 nm": 45, "633 nm": 47, "650 nm": 47}, "permittivity_at_633_nm": {"ε1": -1.7, "ε2": 10}, "interband_ε2": {"0.5 eV": 11, "0.75 eV": 7.3, "1 eV": 9.8, "1.25 eV": 9.0, "1.5 eV": 6.0, "2 eV": 9.9, "3 eV": 8.1, "5 eV": 6.3}, "plasmonic_quality_−ε1/ε2_at_633_nm": 0.17, "colour_CIELAB": {"L*": 73, "a*": 0, "b*": 1, "C*": 1}, "sunlight_absorbed_by_an_opaque_piece_percent": 37, "daylight_through_a_10_nm_film_percent": 37, "absorption_of_a_small_sphere_in_water_um2_per_um3": {"400 to 700 nm": 24, "700 to 1350 nm": 8.0}, "mean_interband_ε2_from_800_to_2500_nm": 8.3}, "structure": {"cell": {"a": 5.977}, "sites": [["Mn", "4a", 0, 0, 0], ["Ni", "4c", 0.25, 0.25, 0.25], ["Pd", "4d", 0.75, 0.75, 0.75], ["Al", "4b", 0.5, 0.5, 0.5]], "relaxed_in": "r²SCAN", "starting_structure": "a calculated one from the Open Quantum Materials Database"}, "ground_state": {"method": "r²SCAN", "program": "dft", "energy_above_hull_meV_per_atom": 62, "magnetic_order": "ferromagnetic"}, "notes_on_the_results": {"notes": ["The mean ε₁ first rises through zero at 3.09 eV, but with an ε₂ of 7.8 that is too damped to count as a plasmon. The lowest zero that is sharp, or has little loss, is the plasmon at 15.38 eV.", "Up to 8 eV, the mean ε₂ of the transitions between bands has local peaks of 11 at 1.1 eV, 11 at 2.4 eV, 10 at 3.8 eV and 8.1 at 5.6 eV. It is already over 1 at 0.3 eV, the lowest energy that is looked at, so no onset is given. A clear window, in which it stays under 1 just above the plasmon, is looked for only where the plasmon lies under 5 eV.", "Between 0.5 and 5 eV, a small sphere of it in water absorbs with its most prominent peak at 3.08 eV, where its cross-section for each volume is 35 μm² per μm³ and ε is −0.09 + 7.9i. By 5 eV that cross-section has risen further, to 71. The sphere's plasmon needs ε₁ near −3.5 and a small ε₂."]}, "run_times": {"this_property": ["r²SCAN single point with independent-particle optics (4 atoms, 16×16×16 k-mesh, 64 bands, k·p interpolation between the k-points, spin-polarised): 1.8 min on 4 vCPUs (AMD EPYC)."]}}